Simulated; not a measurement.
{"formula": "C8H7FO3", "space_group": "C2", "property": "band gap under pressure", "method": {"name": "r²SCAN+rVV10, from cells of slightly less and more volume with the shape and atoms relaxed, at 0 K", "program": "dft", "known_error": "In our tests of r²SCAN on nine mostly stiff crystals without moments, the gap's dE/d ln V was on average 1.0 eV from the measured one and its dE/dP 7 meV per GPa, though a soft crystal's error per GPa can be many times that."}, "notes": ["Its molecules, chains or layers are only weakly bound to one another, so the modulus, and any slope per GPa, is rough.", "The remaining notes are on the crystal's structure and ground state.", "In a crystal of molecules, the gap in r²SCAN+rVV10 was typically 35 to 45% narrower than by G₀W₀ in our tests."], "structure": {"cell": {"a": 8.313, "b": 5.781, "c": 15.466, "beta": 104.82}, "sites": [["C", "4c", -0.0012, 0.0019, 0.28], ["C", "4c", 0.0428, 0.0106, 0.3729], ["C", "4c", 0.0724, 0.9864, 0.132], ["C", "4c", 0.1203, 1, 0.2327], ["C", "4c", 0.1221, 0.7566, 0.0986], ["C", "4c", 0.1657, 0.5155, 0.6285], ["C", "4c", 0.2099, 0.0165, 0.4162], ["C", "4c", 0.212, 0.5076, 0.7212], ["H", "4c", 0.0504, 0.0134, 0.5894], ["H", "4c", 0.0636, 0.997, 0.8923], ["H", "4c", 0.0363, 0.5205, 0.5915], ["H", "4c", 0.0964, 0.4268, 0.1092], ["H", "4c", 0.1318, 0.9957, 0.7555], ["H", "4c", 0.117, 0.5091, 0.7579], ["H", "4c", 0.1984, 0.1114, 0.0488], ["O", "4c", 0.0628, 0.5778, 0.1323], ["O", "4c", 0.1473, 0.1688, 0.0949], ["O", "4c", 0.2072, 0.7483, 0.045], ["F", "4c", 0.2456, 0.5238, 0.4932]], "relaxed_in": "r²SCAN+rVV10", "starting_structure": "a measured one from the Crystallography Open Database"}, "values": {"gap_slope_with_pressure_meV_per_GPa": null, "gap_slope_with_log_volume_eV": null, "least_direct_gap_slope_with_log_volume_eV": 2.73, "hydrostatic_bulk_modulus_GPa": 15.9}, "ground_state": {"method": "r²SCAN+rVV10", "program": "dft", "energy_above_hull_meV_per_atom": 234, "band_gap_eV": 3.68, "magnetic_order": "none"}, "notes_on_the_results": {"notes": ["With 2% less and more volume (steps of 0.02 in ln V), and the shape and atoms relaxed, the pressure changes by +0.35 and −0.28 GPa, which is a bulk modulus of 15.9 GPa. Each 1% of volume changes a by 0.63%, b by 0.19% and c by 0.15%, and the angles too.", "The r²SCAN+rVV10 gap changes by −84 meV when squeezed and by +55 meV when stretched. Those make no single slope, as the top of the valence bands moves to another k-point when squeezed. The squeezed side alone gives a dE/d ln V of 4.22 eV and the stretched side 2.73, and neither counts as a result.", "The least direct gap changes by −55 meV when squeezed and by +55 meV when stretched, so its dE/d ln V is 2.73 eV and its dE/dP is −172.2 meV per GPa."]}, "run_times": {"this_property": ["r²SCAN+rVV10 relaxation in a fixed cell, 7 runs (38 atoms, 120 k-points): from 37 s (4 steps) to 86 s (10 steps) on 16 vCPUs, summing to 6.7 min.", "r²SCAN+rVV10 single point with band energies, 3 runs (38 atoms, 24 k-points, bands at 39 k-points): 13 to 20 s each on 16 vCPUs (Intel Xeon), summing to 49 s.", "Together these used 2.0 vCPU-hours."]}}